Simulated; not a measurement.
{"property": "XPS core-level shifts at a defect", "host": "α-Al₂O₃", "formula": "Al2O3", "space_group": "R-3c", "defect": "Sb on a site of Al", "symbol": "Sb_Al(+2)", "charge": 2, "series": ["Core-level shifts of the host's atoms around a guest on a site of Al in α-Al₂O₃"], "method": "Every value is calculated by DFT, and not measured, in the plane-wave PAW program VASP 6.6.1. The cell has 190 sites, on a lattice from r²SCAN in our DFT code, with one mean-value k-point, a cutoff of 410 eV and the PAW files Al_GW, O and Sb_d_GW. The start is the lowest state of this charge in an earlier search of many sites, shapes and spins, in r²SCAN and HSE06. Its relaxation is in the meta-GGA r²SCAN, as a closed shell. That state's bonds, charges and core levels are used to choose at most three atoms, within 5.5 Å of the defect. On that structure, r²SCAN, the screened hybrid HSE06 and the GGA PBEsol give each one's binding energy as the difference of two total energies (ΔSCF), without and with a whole core hole. Its electron leaves the cell, the valence electrons relax, and the atoms and the other core electrons are held. The hole has no spin, and there is no spin–orbit coupling. Such an energy holds a constant of the PAW file, so only its shift is given, from a reference in the same supercell. Our own code aligns each cell with the perfect one by its far atoms' core levels, and takes out the potential of a charged defect's images, as Kumagai and Oba's point charges (Phys. Rev. B 89, 195205) in the crystal's calculated static permittivity. Bader charges are from critic2, with the smooth valence density summed in the whole density's basins, so they can differ from all-electron ones. The warm-ups start from neutral atoms' density, which in a charged cell draws a harmless warning from VASP's mixer (BRMIX).", "definitions": "A positive shift is to a higher binding energy. It's that between two peaks of one sample, with one Fermi level, in the limit of few defects. A defect that moves the Fermi level also moves all the peaks together, which isn't counted. A charged defect's own potential is counted, with no screening by free carriers or by a nearby defect of the other sign. The initial-state part is from the Kohn–Sham core level in the ground state, and the screening part is the rest, which is negative where the electrons screen the hole better than at the reference. The final state is the one that an SCF with a closed shell reached, and there are no satellites, widths or intensities. Few atoms lie beside a dilute defect, so a shift doesn't show that its peak could be seen. A small v is a vacancy.", "lab_check": "This method missed its lab check, whose mark was a mean miss of 25%. On 36 shifts of a host's atom with one or two known bonds changed, r²SCAN's mean miss was 0.63 eV, or 56% of the measured shifts' mean size (59% in HSE06 and 52% in PBEsol). Of the 34 that were measured at 0.3 eV or more, it gave 33 the right sign and 1 almost no shift, but it gave the smaller shift of Si–H in silicon the wrong sign. All are lines of O, C, Si, Ge or As, so no metal's line was checked, and none was measured at a lone defect in a bulk crystal. They are of the same bond at a surface, at an interface or in a film, where its strain, screening and charge differ. Our shift was too large in 13 of the 14 where our defect was charged (mostly O–H), and too small in 15 of the 22 where it was neutral. On 6 shifts between two forms of a guest, mostly in heavily doped or implanted samples, r²SCAN's mean miss was 2.55 eV (89%), with every sign right. Most of that miss is from two shifts in SiO₂ between forms of opposite charge, which it made about 2.5 times too large.", "known_error": "In our tests in r²SCAN, a cell about twice as large moved 35 shifts at 16 charged defects by a mean 0.02 eV (1.5% of their mean size) and at most 0.08, and 12 shifts at 6 neutral ones by a mean 0.04 eV (6%) and at most 0.15, at a deep defect in silicon. A cutoff of 600 eV with harder PAW files for the light elements moved 20 shifts by a mean 0.01 eV (0.7%). Like atoms' core levels in the perfect cells differ by up to 0.04 eV, and mostly by under 0.01, so a shift of under 0.1 eV means little. Searching 47 defects again, with three times the random moves, found a state that was over 0.1 eV lower at 5 of their 154 stable charges (3%), all in oxides.", "notes": ["Sb's own line isn't given, as this defect is the reference for Sb's other forms in this crystal.", "In our tests on a few gas molecules, the frozen core of this PAW file for Al put two Al 2p shifts a mean 0.15 eV (12%) off all-electron ΔSCF's in PySCF."], "lines": [{"line": "O 1s", "atom": "O4", "which": "the O whose bonds the defect changes most, or one of several such, which is on or near a site of its own, 1.9 Å from the nearest part of the defect", "neighbours_in_r²SCAN": "3 Al at 1.89 to 2.06 Å and 1 Sb at 1.93 Å", "Bader_charge_in_r²SCAN_e": -1.49, "against": "the line of O in the perfect crystal", "shift_eV": {"r²SCAN": 1.7, "HSE06": 1.74, "PBEsol": 1.63}, "agreement_between_methods": "The three methods agree on the sign. They span 0.11 eV, or 7% of their mean size.", "parts_in_r²SCAN_eV": {"initial_state": 2.14, "screening": -0.44}, "alignment_and_images_included_in_r²SCAN_eV": 0.75, "reference_sites_in_r²SCAN": [{"neighbours": "4 Al at 1.86 to 1.97 Å", "Bader_charge_e": -1.67}]}, {"line": "Al 2p", "atom": "Al8", "which": "the Al whose bonds the defect changes most, or one of several such, which is on or near a site of its own, 2.8 Å from the nearest part of the defect", "neighbours_in_r²SCAN": "6 O at 1.80 to 2.10 Å", "Bader_charge_in_r²SCAN_e": 2.5, "against": "the line of Al in the perfect crystal", "shift_eV": {"r²SCAN": 1.2, "HSE06": 1.22, "PBEsol": 1.16}, "agreement_between_methods": "The three methods agree on the sign. They span 0.06 eV, or 5% of their mean size.", "parts_in_r²SCAN_eV": {"initial_state": 1.2, "screening": 0.0}, "alignment_and_images_included_in_r²SCAN_eV": 0.73, "reference_sites_in_r²SCAN": [{"neighbours": "6 O at 1.86 to 1.97 Å", "Bader_charge_e": 2.51}]}], "structure_in_r²SCAN": {"shape": "One Sb lies on a 6-fold site of Al, with 6 O at 1.93 to 2.00 Å.", "largest_force_eV_per_Å": 0.02, "triplet_above_the_closed_shell_at_this_structure_and_k_point_eV": 5.49, "nearest_and_most_shifted_atoms": {"columns": "atom, x, y and z (Å from the defect's middle), Bader charge (e), and initial-state shift (eV; Al 2p and O 1s) from its own site in the perfect crystal, or for one of the defect's own atoms from its reference", "rows": ["Sb1 0.000 0.000 0.000 +3.05 –", "O2 -0.789 1.535 0.863 -1.49 +2.14", "O3 1.723 -0.084 0.863 -1.49 +2.14", "O4 -0.934 -1.450 0.863 -1.49 +2.14", "O5 -1.490 -0.040 -1.341 -1.53 +1.93", "O6 0.711 1.310 -1.341 -1.53 +1.93", "O7 0.780 -1.270 -1.341 -1.53 +1.93", "Al8 0.000 0.000 -2.819 +2.50 +1.20", "Al9 -0.004 2.880 -0.489 +2.51 +0.96", "Al10 -2.492 -1.443 -0.489 +2.51 +0.96", "Al11 2.496 -1.436 -0.489 +2.51 +0.96", "O12 1.438 2.742 0.836 -1.67 +0.85", "O13 -3.094 -0.126 0.836 -1.67 +0.85", "O14 1.657 -2.616 0.836 -1.67 +0.85", "Al15 -2.455 1.381 1.739 +2.51 +0.77", "Al16 2.424 1.436 1.740 +2.51 +0.77"]}, "primitive_cell_Å": ["-4.7596 0.0000 0.0000", "2.3798 -4.1219 0.0000", "-2.3798 1.3740 4.3321"], "supercell_matrix": [[-2, -3, -1], [0, 2, -1], [3, 0, -1]], "nearest_image_Å": 12.7}, "run_times": ["r²SCAN relaxation in VASP, with core levels and a triplet's single point (190 atoms): 643 s on 16 vCPUs (Intel Xeon).", "r²SCAN relaxation of the perfect cell in VASP, with core levels and Bader charges (190 atoms): 284 s on 16 vCPUs (AMD EPYC).", "r²SCAN single point in VASP, and its Bader charges in critic2, 2 runs (190 atoms): 179 to 226 s each on 16 vCPUs (AMD EPYC).", "r²SCAN single points without a core hole and with each, in VASP, from a semilocal warm-up, 3 runs (190 atoms): 305 to 780 s each on 16 vCPUs (AMD EPYC).", "HSE06 single point without a core hole, in VASP, from a semilocal warm-up, 2 runs (190 atoms): 979 to 1,684 s each on 16 vCPUs (AMD EPYC).", "HSE06 single point with a core hole, in VASP, from a semilocal warm-up, 4 runs (190 atoms): 1,090 to 1,974 s each on 16 vCPUs (AMD EPYC, Intel Xeon).", "PBEsol single points without a core hole and with each, in VASP, from a semilocal warm-up, 3 runs (190 atoms): 177 to 317 s each on 16 vCPUs (AMD EPYC, Intel Xeon).", "PBEsol single point without a core hole, in VASP, from a semilocal warm-up (190 atoms): 63 s on 16 vCPUs (Intel Xeon)."]}